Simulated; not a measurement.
{"formula": "Zn2P2S6", "space_group": "C2/m", "property": "phonon spectrum", "method": {"name": "harmonic phonons by finite displacements in r²SCAN+rVV10", "program": "The DFT code for the forces and phonopy 4.13 for the dynamical matrices, with our own scripts for the force constants, their interpolation and the sums", "known_error": "In our tests of r²SCAN on insulators without moments, the highest optical frequency at Γ, without any longitudinal shift, was typically 1.3% from the measured one (91 crystals) and the entropy at 298 K 1.2% (62), with nine in ten within about 6 and 4%, but one soft polar mode was 30% too low. Those tests had phonopy's usual interpolation, and not this one, which hasn't been tested against measurement. It's least sure for the softest sound waves, which it can make too stiff or too soft, and so for the displacements, above all in layers, chains or molecules."}, "notes": ["The force constants are from frozen waves at 6 distinct wavevectors, on a superlattice that is at least 11 Å across. One further wave was calculated apart, and the interpolation doesn't use it.", "The LO–TO splitting is from Born charges and ε∞ found by perturbation theory with r²SCAN.", "The optical frequencies at Γ are without the shift of the longitudinal modes.", "The sums over the modes are given whether or not the crystal survives to each temperature, and leave out anharmonicity and thermal expansion.", "An instability between the calculated wavevectors could be missed, as could a weak one to a uniform strain.", "The Debye temperature is that of a Debye spectrum with the same mean frequency, and can lie far from the usual one, which rests on the sound waves.", "Wavevectors q are in the reciprocal axes of the conventional cell. After ≡ comes the shortest equivalent one.", "The remaining notes are on the crystal's structure and ground state.", "The gap in r²SCAN+rVV10 is typically 20 to 30% too narrow, by our tests."], "caution": "Some of these results are doubtful; see the notes after them.", "structure": {"cell": {"a": 5.946, "b": 10.297, "c": 6.758, "beta": 106.93}, "sites": [["Zn", "4g", 0, 0.1674, 0], ["P", "4i", 0.4434, 0, 0.8303], ["S", "4i", 0.2505, 0, 0.2462], ["S", "8j", 0.2474, 0.3345, 0.2474]], "relaxed_in": "r²SCAN+rVV10", "starting_structure": "a calculated one from the Materials Project"}, "values": {"has_imaginary_modes": false, "highest_frequency_cm-1": 606, "optical_frequencies_at_gamma_cm-1": [57, 84, 84, 111, 113, 130, 130, 134, 181, 181, 190, 208, 224, 227, 255, 258, 258, 277, 278, 301, 386, 450, 563, 563, 564, 564, 565], "highest_longitudinal_frequency_at_gamma_cm-1": 600, "frequencies_at_zone_boundary_cm-1": {"q = (0, 0, 1/2)": [26, 26, 56, 57, 81, 82, 114, 115, 128, 129, 139, 179, 183, 190, 208, 226, 226, 249, 255, 258, 277, 278, 313, 386, 454, 560, 564, 565, 565, 567], "q = (1/2, 1/2, 0)": [56, 63, 75, 86, 97, 104, 124, 137, 139, 144, 152, 179, 181, 195, 221, 230, 231, 242, 246, 259, 264, 276, 282, 380, 447, 565, 568, 578, 582, 602], "q = (1, 0, 0) ≡ (0, 1, 0)": [56, 61, 74, 86, 95, 104, 122, 134, 136, 142, 153, 179, 183, 197, 221, 228, 232, 243, 248, 257, 264, 276, 280, 380, 446, 566, 567, 574, 585, 606], "q = (1/2, 1/2, 1/2)": [58, 62, 75, 85, 101, 106, 115, 135, 138, 139, 152, 177, 182, 197, 221, 228, 233, 241, 241, 260, 264, 276, 286, 381, 447, 566, 571, 574, 586, 599], "q = (1, 0, 1/2) ≡ (0, 1, 1/2)": [61, 62, 75, 86, 100, 108, 120, 138, 139, 142, 149, 176, 181, 197, 218, 229, 234, 239, 240, 261, 265, 276, 287, 380, 447, 565, 574, 574, 581, 598]}, "dispersion_cm-1": {"(ζ, 0, 0)": {"ζ = 0": [0, 0, 0, 57, 84, 84, 113, 130, 130, 133, 152, 181, 190, 192, 208, 224, 227, 258, 258, 264, 277, 278, 302, 386, 450, 563, 565, 565, 565, 596], "ζ = 1/2*": [55, 63, 66, 93, 97, 102, 126, 132, 149, 153, 158, 159, 181, 198, 213, 229, 230, 244, 245, 264, 267, 274, 283, 379, 447, 565, 568, 574, 588, 599], "ζ = 1": [56, 61, 74, 86, 95, 104, 122, 134, 136, 142, 153, 179, 183, 197, 221, 228, 232, 243, 248, 257, 264, 276, 280, 380, 446, 566, 567, 574, 585, 606]}, "(0, ζ, 0)": {"ζ = 0": [0, 0, 0, 57, 84, 84, 111, 130, 130, 134, 153, 181, 190, 194, 208, 224, 227, 255, 258, 267, 277, 278, 301, 386, 450, 563, 563, 565, 565, 600], "ζ = 1/2*": [29, 57, 59, 87, 97, 97, 108, 126, 128, 156, 156, 172, 190, 192, 205, 222, 230, 253, 255, 262, 264, 279, 291, 384, 449, 565, 565, 569, 575, 603], "ζ = 1": [56, 61, 74, 86, 95, 104, 122, 134, 136, 142, 153, 179, 183, 197, 221, 228, 232, 243, 248, 257, 264, 276, 280, 380, 446, 566, 567, 574, 585, 606]}, "(0, 0, ζ)": {"ζ = 0": [0, 0, 0, 57, 84, 84, 111, 113, 130, 130, 138, 181, 181, 190, 208, 224, 227, 255, 258, 258, 277, 278, 312, 386, 453, 563, 563, 565, 565, 565], "ζ = 1/4*": [18, 18, 39, 57, 82, 83, 113, 114, 129, 130, 139, 179, 182, 191, 207, 225, 226, 254, 256, 256, 278, 278, 313, 386, 453, 562, 564, 565, 565, 566], "ζ = 1/2": [26, 26, 56, 57, 81, 82, 114, 115, 128, 129, 139, 179, 183, 190, 208, 226, 226, 249, 255, 258, 277, 278, 313, 386, 454, 560, 564, 565, 565, 567]}}, "density_of_states": {"bin_width_cm-1": 40, "percent_of_modes": [1, 10, 12, 14, 10, 11, 16, 3, 0, 3, 0, 3, 0, 0, 16, 1]}, "mean_frequency_cm-1": 255, "mean_frequency_by_element_cm-1": {"Zn": 104, "P": 414, "S": 253}, "debye_temperature_of_the_mean_frequency_K": 490, "widest_gap_cm-1": 106, "branch_groups": [{"branches": 23, "range_cm-1": [0, 313], "kinetic_energy_percent": {"S": 64, "Zn": 26, "P": 10}}, {"branches": 1, "range_cm-1": [377, 386], "kinetic_energy_percent": {"S": 82, "P": 18}}, {"branches": 1, "range_cm-1": [446, 454], "kinetic_energy_percent": {"S": 76, "P": 24}}, {"branches": 5, "range_cm-1": [560, 606], "kinetic_energy_percent": {"P": 65, "S": 34}}], "zero_point_energy_meV_per_atom": 47.5, "vibrational_free_energy_meV_per_atom": {"50 K": 47, "100 K": 44, "200 K": 29, "298 K": 5, "600 K": -108, "1000 K": -316}, "vibrational_entropy_J_per_K_mol_atoms": {"50 K": 2.8, "100 K": 8.8, "200 K": 19.5, "298 K": 27.5, "600 K": 43.4, "1000 K": 55.8}, "isochoric_heat_capacity_J_per_K_mol_atoms": {"50 K": 5.4, "100 K": 12.0, "200 K": 18.6, "298 K": 21.4, "600 K": 23.9, "1000 K": 24.5}, "isochoric_specific_heat_at_298_K_J_per_g_K": 0.555, "mean_on_site_force_constant_N_per_m": {"Zn": 53, "P": 380, "S": 155}, "rms_displacement_along_one_axis_at_298_K_Å": {"Zn": 0.137, "P": 0.091, "S": 0.105}, "rms_displacement_along_one_axis_at_0_K_Å": {"Zn": 0.055, "P": 0.046, "S": 0.053}, "rms_displacement_by_axis_at_298_K_Å": {"Zn": {"a": 0.119, "b": 0.118, "c": 0.164}, "P": {"a": 0.08, "b": 0.08, "c": 0.108}, "S": {"a": 0.096, "b": 0.096, "c": 0.119}}}, "measured": ["Measured: highest zone-centre phonon 580.4 cm⁻¹ (monoclinic layered, 10 K, Raman spectroscopy).", "Measured: highest zone-centre phonon 578 cm⁻¹ (at room temperature, by Raman spectroscopy, on a single crystal)."], "ground_state": {"method": "r²SCAN+rVV10", "program": "dft", "energy_above_hull_meV_per_atom": 0, "magnetic_order": "none"}, "notes_on_the_results": {"notes": ["For the interpolation, each force constant, apart from the dipoles' part, which is summed by Ewald's method, is shared among its pair's periodic images, with weights that fall as the seventh power of their distance, and the shares are then adjusted to meet Born and Huang's conditions of rotational invariance and zero stress. That leaves the modes at the superlattice's own wavevectors as they were calculated.", "Calculated apart, the lowest mode is 23 cm⁻¹ at q = (0, 2/5, 0), where the interpolation gives 23.", "The zone's boundary is listed only where a wave doubles the cell. The softest mode there has 46% of its kinetic energy on S, 38% on Zn and 15% on P, and moves the atoms mostly along b.", "The displacements are rough, since they rest on long waves that slide layers, chains or molecules past one another.", "The dispersion's lines are in the reciprocal axes of the conventional cell, and run from Γ up to the wave that doubles the primitive cell. A point with * is interpolated, which is least sure for the lowest branches, and can make a real mode imaginary, or an imaginary one real. At ζ = 0 the longitudinal modes have their shift for that direction."]}, "run_times": {"this_property": ["r²SCAN+rVV10 single point, 20 runs (10 atoms): from 11 s to 26 s (both of those: 96 k-points) on 4 vCPUs (AMD EPYC), summing to 6.0 min.", "r²SCAN+rVV10 single point, 67 runs: from 6 s (20 atoms, 48 k-points) to 34 s (50 atoms, 20 k-points) on 16 vCPUs (AMD EPYC), summing to 15 min.", "r²SCAN DFPT permittivity and Born charges with their ground state (10 atoms, 84 k-points, further k-points of its own for the field's response): 21 s on 16 vCPUs (AMD EPYC).", "phonopy, phonon spectrum and thermal properties from given force constants (10 atoms): 3 s on 4 vCPUs (Intel Xeon).", "phonopy, phonon spectrum and thermal properties from given force constants (10 atoms): 24 s on 1 vCPU (Intel Xeon).", "phonopy, phonon density of states from given force constants (10 atoms): 8 s on 1 vCPU (Intel Xeon).", "phonopy, phonon dispersion from given force constants (10 atoms): 1 s on 1 vCPU (Intel Xeon).", "Together these used 4.5 vCPU-hours."]}}